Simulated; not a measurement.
{"formula": "LuInI6", "space_group": "C2", "property": "relaxed structure and formation energy", "method": {"name": "r²SCAN+rVV10", "program": "our DFT code", "known_error": "On layered crystals in our tests, it missed measured formation enthalpies by 0.08 eV per atom and volumes by 1.9% on average. Its competing phases and elements may have used any of our builds. Put on one zero, their energies agreed within 0.13 meV per atom in nine of ten, but about one magnetic run in fifty ended in another state."}, "notes": ["A learned potential took the relaxation's first steps, and DFT finished it. No distortion of lower symmetry was looked for, except any that an order of spins or orbitals brings, so the crystal may be unstable against one.", "The values with spin–orbit coupling rest on a further run, with no atom moved. All the others leave it out. In our tests on six compounds, our DFT code and VASP differed by 0.01 eV per atom on average in the coupling's effect on the formation energy.", "The hull is built from a list of measured and predicted phases of these elements, in the same method. Most of those were relaxed by a learned potential and then loosely by DFT, which in a few left the potential's cell as it was.", "A label such as I1 counts that element's sites, in the structure's order.", "Through its 6 I, Lu shares edges with 3 In. Through its 6 I, In shares edges with 3 Lu.", "The formation energy is relative to hcp Lu (ferromagnetic in r²SCAN+rVV10, unlike the real metal; the moments lower that metal by about 25 meV per Lu atom), fcc In and solid I₂.", "Our list of phases has no other structure of this formula, so none was compared.", "The gap of a halide in r²SCAN+rVV10 is typically 25 to 35% too narrow, by our tests.", "With spin–orbit coupling a gap in r²SCAN+rVV10 is usually too narrow, so it needn't be nearer the real one than the gap without."], "structure": {"cell": {"a": 7.319, "b": 12.677, "c": 7.326, "beta": 109.08}, "sites": [["Lu", "2a", 0, 0, 0], ["In", "2a", 0, 0.333, 0], ["I", "4c", 0.2364, 0.1682, 0.2499], ["I", "4c", 0.245, 0.3368, 0.7545], ["I", "4c", 0.2495, 0.4938, 0.2471]], "relaxed_in": "r²SCAN+rVV10", "before_relaxation": {"source": "a guess, made by putting other elements into another crystal's structure, and relaxing or resizing it with learned potentials", "space_group": "C2", "cell": {"a": 7.391, "b": 12.797, "c": 7.636, "beta": 108.37}, "sites": [["Lu", "2a", 0, 0, 0], ["In", "2a", 0, 0.3333, 0], ["I", "4c", 0.2295, 0.1683, 0.238], ["I", "4c", 0.2453, 0.3393, 0.7638], ["I", "4c", 0.2486, 0.4912, 0.2376]]}}, "values": {"formation_energy_eV_per_atom": -1.065, "energy_above_hull_meV_per_atom": 12, "cohesive_energy_eV_per_atom": 3.06, "band_gap_eV": 1.85, "gap_is_direct": false, "least_direct_gap_eV": 2.0, "density_g_per_cm3": 5.43, "volume_Å3_per_atom": 40.15, "magnetic_order": "none", "formation_energy_with_spin_orbit_eV_per_atom": -1.051, "band_gap_with_spin_orbit_eV": 1.59, "least_direct_gap_with_spin_orbit_eV": 1.73, "dimensions_of_bonding": 2, "is_polar": true, "nearest_neighbours_Å": {"In–I": 2.93, "Lu–I": 2.97}, "neighbours": {"Lu": "6 I at 2.97 Å [LuI₆ octahedron]", "In": "6 I (4 at 2.93 and 2 at 2.94 Å) [InI₆ octahedron]", "I1": "1 In at 2.94 Å and 1 Lu at 2.97 Å", "I2": "1 In at 2.93 Å and 1 Lu at 2.97 Å", "I3": "1 In at 2.93 Å and 1 Lu at 2.97 Å"}, "lowest_mixture_of_other_formulas": [{"formula": "InI3", "space_group": "C2/m", "share_of_atoms": 0.5, "formation_energy_eV_per_atom": -0.614, "structure_is_by_analogy": true}, {"formula": "LuI3", "space_group": "R-3", "share_of_atoms": 0.5, "formation_energy_eV_per_atom": -1.539, "structure_is_by_analogy": true}], "energy_above_that_mixture_meV_per_atom": 12}, "notes_on_the_results": {"notes": ["The strongest bonds, judged by their lengths, form layers, and the shortest contact between those is I–I at 4.23 Å.", "The relaxed crystal is itself among the listed phases, one built by analogy with a form of YInI₆.", "No moments survive from a start with parallel spins.", "The band gap is indirect, from the zone-boundary point k = (0, 1, 0) to a point near k = (0.65, 0.02, −0.55). The least direct gap lies at a point near k = (0.28, 1, −0.29). Here k is in the reciprocal axes of the conventional cell."]}, "run_times": {"relaxation_and_ground_state": ["The learned potential PET-MAD, first guess at the structure, which DFT may not use (8 atoms): 9 s on 4 vCPUs (Intel Xeon).", "Our DFT code, r²SCAN+rVV10 single point, 2 runs (8 atoms, 3×3×3 k-mesh): 16 s and 28 s (spin-polarised) on 4 vCPUs (Intel Xeon).", "Our DFT code, r²SCAN+rVV10 relaxation (8 atoms, 3×3×3 k-mesh, 6 steps): 26 s on 4 vCPUs (Intel Xeon).", "Our DFT code, r²SCAN+rVV10 relaxation (8 atoms, 5×5×5 k-mesh, 5 steps): 48 s on 16 vCPUs (Intel Xeon).", "Our DFT code, r²SCAN+rVV10 single point with band energies (8 atoms, 30 k-points, bands at 80 k-points): 16 s on 16 vCPUs (Intel Xeon).", "Our DFT code, r²SCAN+rVV10 single point with band energies, 2 runs (8 atoms, 30 k-points): 23 s (bands at 17 k-points) and 37 s (bands at 39 k-points) on 4 vCPUs (Intel Xeon).", "Our DFT code, r²SCAN+rVV10+SOC single point with band energies, 2 runs (8 atoms, 3×3×3 k-mesh): 25 s (with a search for the band edges over many further k-points) and 26 s (bands at 12 k-points) on 16 vCPUs (Intel Xeon).", "Together these used 40 vCPU-minutes."]}}